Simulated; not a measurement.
{"series": "A free film of a compound in the phase polar orthorhombic (Pca2₁) with (011) faces, 8 layers of cations thick, at its crystal's own lattice, with 2 × (F⁻ added on the polarisation's positive face and O replaced by F on its negative one) in the cell", "what_changes": "the compound", "about": "These values are gathered from the members' own records, and the series may have further members that aren't given here. A pair of members is compared in the methods that have both. The methods disagree on it if two put it in opposite orders, each by more than any stated margin, and it's otherwise too close to tell if one is within that margin. Signs are counted likewise. A percentage is null where the mean size is within the margin. Agreement between methods doesn't show that they're right.", "quantities": [{"quantity": "the film's energy over the compound's usual crystal, against free HF and H2O at 0 K, in meV per cation", "methods_and_checks": ["Single points, in VASP unless another code is named, on r²SCAN+rVV10 structures that the learned potential PET-MAD searched, at 0 K with static nuclei. One-shot HSE06 is HSE06's energy and levels on r²SCAN+rVV10's orbitals, without self-consistency. It hasn't been checked against measurements. A search with twice the effort, from another seed, found a lower form, by over 0.02 J/m², in 3 of 34 films with an ending or moved ions that keep their phase. The largest gain was 0.09 J/m², or 8% of their mean surface energy. The records give the forms so found, but a film with no such start may have missed as much."], "members": [{"member": "HfO2", "note": "A film that we count as having left this phase is 0.17 J/m² lower in r²SCAN+rVV10. Its faces have over 11 μC/cm² of uncancelled charge. Any faces with which it leaves its phase are passed over, so its faces needn't be those that it has at other thicknesses. The bare film that its change counts from is only metastable, 0.36 J/m² over one that has left the phase, in r²SCAN+rVV10. It seems to have split into two opposed polar domains, so no shift is given.", "r²SCAN+rVV10": 308.9, "r²SCAN": 269.3, "PBEsol": 265.2, "LDA": 275.8, "one-shot HSE06": 276.6, "HSE06": 276.3}, {"member": "ZrO2", "note": "A film that we count as having left this phase is 0.08 J/m² lower in r²SCAN+rVV10. Its faces have over 11 μC/cm² of uncancelled charge. The bare film that its change counts from is only metastable, 0.37 J/m² over one that has left the phase, in r²SCAN+rVV10. It seems to have split into two opposed polar domains, so no shift is given.", "r²SCAN+rVV10": 246.3, "r²SCAN": 209.3, "PBEsol": 216.9, "LDA": 228.5, "one-shot HSE06": 229.1, "HSE06": 228.6}, {"member": "Hf0.5Zr0.5O2", "note": "A film that we count as having left this phase is 0.10 J/m² lower in r²SCAN+rVV10. Its faces have over 11 μC/cm² of uncancelled charge. The bare film that its change counts from lies on another cut of the crystal, so that change includes rearranging the film from one cut to the other. The bare film that its change counts from is only metastable, 0.35 J/m² over one that has left the phase, in r²SCAN+rVV10. It seems to have split into two opposed polar domains, so no shift is given.", "r²SCAN+rVV10": 273.3, "r²SCAN": 234.8, "PBEsol": 237.8, "LDA": 248.5, "one-shot HSE06": 248.4, "HSE06": 247.6}], "agreement": {"margin": 3.0, "all methods": {"on_each_member's_sign": {"agree": 3, "disagree": 0}, "on_each_pair's_order": {"agree": 3, "disagree": 0}}, "r²SCAN against r²SCAN+rVV10": {"on_each_member's_sign": {"agree": 3, "disagree": 0}, "on_each_pair's_order": {"agree": 3, "disagree": 0}, "mean_difference": -38.4, "mean_absolute_difference_as_percent_of_the_mean_size": 13.9, "mean_absolute_difference_in_changes_between_members_as_percent_of_their_mean_size": 4.2}, "PBEsol against r²SCAN+rVV10": {"on_each_member's_sign": {"agree": 3, "disagree": 0}, "on_each_pair's_order": {"agree": 3, "disagree": 0}, "mean_difference": -36.2, "mean_absolute_difference_as_percent_of_the_mean_size": 13.1, "mean_absolute_difference_in_changes_between_members_as_percent_of_their_mean_size": 22.8}, "LDA against r²SCAN+rVV10": {"on_each_member's_sign": {"agree": 3, "disagree": 0}, "on_each_pair's_order": {"agree": 3, "disagree": 0}, "mean_difference": -25.2, "mean_absolute_difference_as_percent_of_the_mean_size": 9.1, "mean_absolute_difference_in_changes_between_members_as_percent_of_their_mean_size": 24.4}, "one-shot HSE06 against r²SCAN+rVV10": {"on_each_member's_sign": {"agree": 3, "disagree": 0}, "on_each_pair's_order": {"agree": 3, "disagree": 0}, "mean_difference": -24.8, "mean_absolute_difference_as_percent_of_the_mean_size": 9.0, "mean_absolute_difference_in_changes_between_members_as_percent_of_their_mean_size": 24.1}, "HSE06 against r²SCAN+rVV10": {"on_each_member's_sign": {"agree": 3, "disagree": 0}, "on_each_pair's_order": {"agree": 3, "disagree": 0}, "mean_difference": -25.3, "mean_absolute_difference_as_percent_of_the_mean_size": 9.2, "mean_absolute_difference_in_changes_between_members_as_percent_of_their_mean_size": 23.8}}}, {"quantity": "the film's gap, in eV", "methods_and_checks": ["Single points, in VASP unless another code is named, on r²SCAN+rVV10 structures that the learned potential PET-MAD searched, at 0 K with static nuclei. One-shot HSE06 is HSE06's energy and levels on r²SCAN+rVV10's orbitals, without self-consistency. The crystals' ionisation energies in HSE06, one-shot or self-consistent, against 9 from photoemission on oxides and GaN: 7% off on average (our mark is 10%), and 3 are too large in size; the changes between them are 71% off (mark 50%), and 24 of 27 go the right way. This missed our marks. A search with twice the effort, from another seed, found a lower form, by over 0.02 J/m², in 3 of 34 films with an ending or moved ions that keep their phase. The largest gain was 0.09 J/m², or 8% of their mean surface energy. The records give the forms so found, but a film with no such start may have missed as much. One-shot gaps are wider than self-consistent ones by 10% in TiO2, 32% in CeO2, and within 5% of them in our other compounds that had both."], "members": [{"member": "HfO2", "note": "A film that we count as having left this phase is 0.17 J/m² lower in r²SCAN+rVV10. Its faces have over 11 μC/cm² of uncancelled charge. Any faces with which it leaves its phase are passed over, so its faces needn't be those that it has at other thicknesses. The bare film that its change counts from is only metastable, 0.36 J/m² over one that has left the phase, in r²SCAN+rVV10. It seems to have split into two opposed polar domains, so no shift is given.", "r²SCAN+rVV10": 4.1, "one-shot HSE06": 5.29, "HSE06": 5.08}, {"member": "ZrO2", "note": "A film that we count as having left this phase is 0.08 J/m² lower in r²SCAN+rVV10. Its faces have over 11 μC/cm² of uncancelled charge. The bare film that its change counts from is only metastable, 0.37 J/m² over one that has left the phase, in r²SCAN+rVV10. It seems to have split into two opposed polar domains, so no shift is given.", "r²SCAN+rVV10": 3.83, "one-shot HSE06": 5.0, "HSE06": 4.8}, {"member": "Hf0.5Zr0.5O2", "note": "A film that we count as having left this phase is 0.10 J/m² lower in r²SCAN+rVV10. Its faces have over 11 μC/cm² of uncancelled charge. The bare film that its change counts from lies on another cut of the crystal, so that change includes rearranging the film from one cut to the other. The bare film that its change counts from is only metastable, 0.35 J/m² over one that has left the phase, in r²SCAN+rVV10. It seems to have split into two opposed polar domains, so no shift is given.", "r²SCAN+rVV10": 3.73, "one-shot HSE06": 4.93, "HSE06": 4.73}], "agreement": {"margin": 0.05, "all methods": {"on_each_member's_sign": {"agree": 3, "disagree": 0}, "on_each_pair's_order": {"agree": 3, "disagree": 0}}, "one-shot HSE06 against r²SCAN+rVV10": {"on_each_member's_sign": {"agree": 3, "disagree": 0}, "on_each_pair's_order": {"agree": 3, "disagree": 0}, "mean_difference": 1.19, "mean_absolute_difference_as_percent_of_the_mean_size": 30.5, "mean_absolute_difference_in_changes_between_members_as_percent_of_their_mean_size": 8.1}, "HSE06 against r²SCAN+rVV10": {"on_each_member's_sign": {"agree": 3, "disagree": 0}, "on_each_pair's_order": {"agree": 3, "disagree": 0}, "mean_difference": 0.983, "mean_absolute_difference_as_percent_of_the_mean_size": 25.3, "mean_absolute_difference_in_changes_between_members_as_percent_of_their_mean_size": 8.1}}}, {"quantity": "the energy of the change from the bare film, against free HF and H2O at 0 K, in eV for each pair of charges", "methods_and_checks": ["Single points, in VASP unless another code is named, on r²SCAN+rVV10 structures that the learned potential PET-MAD searched, at 0 K with static nuclei. One-shot HSE06 is HSE06's energy and levels on r²SCAN+rVV10's orbitals, without self-consistency. It hasn't been checked against measurements. A search with twice the effort, from another seed, found a lower form, by over 0.02 J/m², in 3 of 34 films with an ending or moved ions that keep their phase. The largest gain was 0.09 J/m², or 8% of their mean surface energy. The records give the forms so found, but a film with no such start may have missed as much."], "members": [{"member": "HfO2", "note": "A film that we count as having left this phase is 0.17 J/m² lower in r²SCAN+rVV10. Its faces have over 11 μC/cm² of uncancelled charge. Any faces with which it leaves its phase are passed over, so its faces needn't be those that it has at other thicknesses. The bare film that its change counts from is only metastable, 0.36 J/m² over one that has left the phase, in r²SCAN+rVV10. It seems to have split into two opposed polar domains, so no shift is given.", "r²SCAN+rVV10": -2.885, "r²SCAN": -2.715, "PBEsol": -2.422, "LDA": -2.771, "one-shot HSE06": -2.374, "HSE06": -2.364}, {"member": "ZrO2", "note": "A film that we count as having left this phase is 0.08 J/m² lower in r²SCAN+rVV10. Its faces have over 11 μC/cm² of uncancelled charge. The bare film that its change counts from is only metastable, 0.37 J/m² over one that has left the phase, in r²SCAN+rVV10. It seems to have split into two opposed polar domains, so no shift is given.", "r²SCAN+rVV10": -2.882, "r²SCAN": -2.717, "PBEsol": -2.398, "LDA": -2.748, "one-shot HSE06": -2.367, "HSE06": -2.369}, {"member": "Hf0.5Zr0.5O2", "note": "A film that we count as having left this phase is 0.10 J/m² lower in r²SCAN+rVV10. Its faces have over 11 μC/cm² of uncancelled charge. The bare film that its change counts from lies on another cut of the crystal, so that change includes rearranging the film from one cut to the other. The bare film that its change counts from is only metastable, 0.35 J/m² over one that has left the phase, in r²SCAN+rVV10. It seems to have split into two opposed polar domains, so no shift is given.", "r²SCAN+rVV10": -2.883, "r²SCAN": -2.717, "PBEsol": -2.404, "LDA": -2.752, "one-shot HSE06": -2.368, "HSE06": -2.367}], "agreement": {"margin": 0.03, "all methods": {"on_each_member's_sign": {"agree": 3, "disagree": 0}, "on_each_pair's_order": {"agree": 0, "disagree": 0, "too_close_to_tell": 3}}, "r²SCAN against r²SCAN+rVV10": {"on_each_member's_sign": {"agree": 3, "disagree": 0}, "on_each_pair's_order": {"agree": 0, "disagree": 0, "too_close_to_tell": 3}, "mean_difference": 0.167, "mean_absolute_difference_as_percent_of_the_mean_size": 5.8, "mean_absolute_difference_in_changes_between_members_as_percent_of_their_mean_size": null}, "PBEsol against r²SCAN+rVV10": {"on_each_member's_sign": {"agree": 3, "disagree": 0}, "on_each_pair's_order": {"agree": 0, "disagree": 0, "too_close_to_tell": 3}, "mean_difference": 0.475, "mean_absolute_difference_as_percent_of_the_mean_size": 16.5, "mean_absolute_difference_in_changes_between_members_as_percent_of_their_mean_size": null}, "LDA against r²SCAN+rVV10": {"on_each_member's_sign": {"agree": 3, "disagree": 0}, "on_each_pair's_order": {"agree": 0, "disagree": 0, "too_close_to_tell": 3}, "mean_difference": 0.126, "mean_absolute_difference_as_percent_of_the_mean_size": 4.4, "mean_absolute_difference_in_changes_between_members_as_percent_of_their_mean_size": null}, "one-shot HSE06 against r²SCAN+rVV10": {"on_each_member's_sign": {"agree": 3, "disagree": 0}, "on_each_pair's_order": {"agree": 0, "disagree": 0, "too_close_to_tell": 3}, "mean_difference": 0.514, "mean_absolute_difference_as_percent_of_the_mean_size": 17.8, "mean_absolute_difference_in_changes_between_members_as_percent_of_their_mean_size": null}, "HSE06 against r²SCAN+rVV10": {"on_each_member's_sign": {"agree": 3, "disagree": 0}, "on_each_pair's_order": {"agree": 0, "disagree": 0, "too_close_to_tell": 3}, "mean_difference": 0.517, "mean_absolute_difference_as_percent_of_the_mean_size": 17.9, "mean_absolute_difference_in_changes_between_members_as_percent_of_their_mean_size": null}}}, {"quantity": "the vacuum's level beside the polarisation's negative face, over that beside its positive one, in eV", "methods_and_checks": ["Single points, in VASP unless another code is named, on r²SCAN+rVV10 structures that the learned potential PET-MAD searched, at 0 K with static nuclei. One-shot HSE06 is HSE06's energy and levels on r²SCAN+rVV10's orbitals, without self-consistency. It hasn't been checked against measurements. A search with twice the effort, from another seed, found a lower form, by over 0.02 J/m², in 3 of 34 films with an ending or moved ions that keep their phase. The largest gain was 0.09 J/m², or 8% of their mean surface energy. The records give the forms so found, but a film with no such start may have missed as much."], "members": [{"member": "HfO2", "note": "A film that we count as having left this phase is 0.17 J/m² lower in r²SCAN+rVV10. Its faces have over 11 μC/cm² of uncancelled charge. Any faces with which it leaves its phase are passed over, so its faces needn't be those that it has at other thicknesses. The bare film that its change counts from is only metastable, 0.36 J/m² over one that has left the phase, in r²SCAN+rVV10. It seems to have split into two opposed polar domains, so no shift is given.", "r²SCAN+rVV10": -0.4, "r²SCAN": -0.4, "PBEsol": -0.36, "LDA": -0.36}, {"member": "ZrO2", "note": "A film that we count as having left this phase is 0.08 J/m² lower in r²SCAN+rVV10. Its faces have over 11 μC/cm² of uncancelled charge. The bare film that its change counts from is only metastable, 0.37 J/m² over one that has left the phase, in r²SCAN+rVV10. It seems to have split into two opposed polar domains, so no shift is given.", "r²SCAN+rVV10": -0.23, "r²SCAN": -0.24, "PBEsol": -0.22, "LDA": -0.22}, {"member": "Hf0.5Zr0.5O2", "note": "A film that we count as having left this phase is 0.10 J/m² lower in r²SCAN+rVV10. Its faces have over 11 μC/cm² of uncancelled charge. The bare film that its change counts from lies on another cut of the crystal, so that change includes rearranging the film from one cut to the other. The bare film that its change counts from is only metastable, 0.35 J/m² over one that has left the phase, in r²SCAN+rVV10. It seems to have split into two opposed polar domains, so no shift is given.", "r²SCAN+rVV10": -0.42, "r²SCAN": -0.42, "PBEsol": -0.39, "LDA": -0.38}], "agreement": {"margin": 0.05, "all methods": {"on_each_member's_sign": {"agree": 3, "disagree": 0}, "on_each_pair's_order": {"agree": 2, "disagree": 0, "too_close_to_tell": 1}}, "r²SCAN against r²SCAN+rVV10": {"on_each_member's_sign": {"agree": 3, "disagree": 0}, "on_each_pair's_order": {"agree": 2, "disagree": 0, "too_close_to_tell": 1}, "mean_difference": -0.00333, "mean_absolute_difference_as_percent_of_the_mean_size": 1.0, "mean_absolute_difference_in_changes_between_members_as_percent_of_their_mean_size": 5.3}, "PBEsol against r²SCAN+rVV10": {"on_each_member's_sign": {"agree": 3, "disagree": 0}, "on_each_pair's_order": {"agree": 2, "disagree": 0, "too_close_to_tell": 1}, "mean_difference": 0.0267, "mean_absolute_difference_as_percent_of_the_mean_size": 7.6, "mean_absolute_difference_in_changes_between_members_as_percent_of_their_mean_size": 15.8}, "LDA against r²SCAN+rVV10": {"on_each_member's_sign": {"agree": 3, "disagree": 0}, "on_each_pair's_order": {"agree": 2, "disagree": 0, "too_close_to_tell": 1}, "mean_difference": 0.03, "mean_absolute_difference_as_percent_of_the_mean_size": 8.6, "mean_absolute_difference_in_changes_between_members_as_percent_of_their_mean_size": 15.8}}}]}